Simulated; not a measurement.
{"series": "Loss of NHMe from MMe(NHMe) as a radical, in the gas", "what_changes": "the central atom, M", "about": "These values are gathered from the members' own records, and the series may have further members that aren't given here. A pair of members is compared in the methods that have both. The methods disagree on it if two put it in opposite orders, each by more than any stated margin, and it's otherwise too close to tell if one is within that margin. Signs are counted likewise. A percentage is null where the mean size is within the margin. Agreement between methods doesn't show that they're right.", "quantities": [{"quantity": "the reaction's enthalpy at 298 K, in kJ/mol", "methods_and_checks": ["Single points, in Gaussian bases, on PBE0-D3(BJ) structures, with shared vibrational and spin–orbit terms. CCSD(T) is in a triple-zeta basis, with MP2's correction to quadruple zeta. A member may never have been made. The check that follows covers only the members that are marked as within it. On 36 measured main-group bond enthalpies (nearly all to H, halogens or alkyls, and none of them to Ga or In), ωB97M-V is off by a mean of 10 kJ/mol (3.1%), and passes the marks that were set beforehand."], "members": [{"member": "ZnMe(NHMe)", "ωB97M-V": 315.6, "PBE0-D3(BJ)": 300.2, "r²SCAN-D4": 295.4, "ωB97M(2)": 325.2, "CCSD(T)": 332.0}, {"member": "SeMe(NHMe)", "ωB97M-V": 215.8, "PBE0-D3(BJ)": 213.8, "r²SCAN-D4": 201.2, "ωB97M(2)": 227.4, "CCSD(T)": 220.7}, {"member": "TeMe(NHMe)", "note": "TeMe has a degenerate ground state, whose spin–orbit lowering (about 22 kJ/mol to first order) is treated only roughly, and may be missed in part or wholly. Every method shares that error.", "ωB97M-V": 188.1, "PBE0-D3(BJ)": 185.7, "r²SCAN-D4": 173.0, "ωB97M(2)": 199.7, "CCSD(T)": 194.8}], "agreement": {"margin": 4.0, "all methods": {"on_each_member's_sign": {"agree": 3, "disagree": 0}, "on_each_pair's_order": {"agree": 3, "disagree": 0}}, "PBE0-D3(BJ) against ωB97M-V": {"on_each_member's_sign": {"agree": 3, "disagree": 0}, "on_each_pair's_order": {"agree": 3, "disagree": 0}, "mean_difference": -6.6, "mean_absolute_difference_as_percent_of_the_mean_size": 2.8, "mean_absolute_difference_in_changes_between_members_as_percent_of_their_mean_size": 10.5}, "r²SCAN-D4 against ωB97M-V": {"on_each_member's_sign": {"agree": 3, "disagree": 0}, "on_each_pair's_order": {"agree": 3, "disagree": 0}, "mean_difference": -16.6, "mean_absolute_difference_as_percent_of_the_mean_size": 6.9, "mean_absolute_difference_in_changes_between_members_as_percent_of_their_mean_size": 4.4}, "ωB97M(2) against ωB97M-V": {"on_each_member's_sign": {"agree": 3, "disagree": 0}, "on_each_pair's_order": {"agree": 3, "disagree": 0}, "mean_difference": 10.9, "mean_absolute_difference_as_percent_of_the_mean_size": 4.6, "mean_absolute_difference_in_changes_between_members_as_percent_of_their_mean_size": 1.6}, "CCSD(T) against ωB97M-V": {"on_each_member's_sign": {"agree": 3, "disagree": 0}, "on_each_pair's_order": {"agree": 3, "disagree": 0}, "mean_difference": 9.33, "mean_absolute_difference_as_percent_of_the_mean_size": 3.9, "mean_absolute_difference_in_changes_between_members_as_percent_of_their_mean_size": 9.0}}}, {"quantity": "the length of the bond that breaks, in Å", "methods_and_checks": ["Relaxed in PBE0-D3(BJ), in the DFT code. On 33 measured gas-phase bond lengths, PBE0-D3(BJ) is off by a mean of 0.009 Å (0.5%), and passes the marks that were set beforehand."], "members": [{"member": "ZnMe(NHMe)", "PBE0-D3(BJ)": 1.801}, {"member": "SeMe(NHMe)", "PBE0-D3(BJ)": 1.833}, {"member": "TeMe(NHMe)", "PBE0-D3(BJ)": 2.012}]}]}